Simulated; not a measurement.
{"formula": "RaCuOsO5", "space_group": "C2/c", "property": "relaxed structure and formation energy", "method": {"name": "r²SCAN+U (U = 3 eV on Cu)", "program": "dft", "known_error": "On oxides, oxysalts and halides of mono- and divalent Cu in our tests, each left out of the fit of its elements' energies, it missed measured formation enthalpies by 0.02 eV per atom on average."}, "notes": ["A learned potential took the relaxation's first steps, and DFT finished it. No distortion of lower symmetry was looked for, except any that an order of spins or orbitals brings, so the crystal may be unstable against one.", "The values with spin–orbit coupling rest on a further run, with no atom moved and the spins started along c. All the others leave it out.", "The hull is built from a list of measured and predicted phases of these elements, in the same method. Most of those were relaxed by a learned potential and then loosely by DFT, which in a few left the potential's cell as it was.", "The energies of the metals with a U, and of O₂, F₂ and Cl₂, each have a shift that is fitted to measured formation enthalpies.", "A label such as O1 counts that element's sites, in the structure's order.", "The formation energy is relative to bcc Ra, Cu's fitted energy, hcp Os and O₂'s fitted energy.", "Our list of phases has no other structure of this formula, so none was compared.", "Nearly all the compounds of Ra from which the hull is built are copies of like elements' compounds, so a missing competing phase is likelier than usual.", "Radium has no stable isotope, so this crystal is radioactive.", "r²SCAN+U can choose the wrong magnetic order, or give one to a crystal that really has none."], "caution": "Some of these results are doubtful; see the notes after them.", "values": {"formation_energy_eV_per_atom": -1.609, "energy_above_hull_meV_per_atom": 52, "band_gap_eV": 0.0, "states_at_fermi_level_per_eV_per_atom": 0.19, "unenhanced_sommerfeld_coefficient_mJ_per_K2_per_mol_of_atoms": 0.45, "density_g_per_cm3": 8.19, "volume_Å3_per_atom": 14.18, "magnetic_order": "antiferromagnetic", "kind_of_order_is_decided_in_this_method": true, "net_moment_μB_per_formula_unit": 0.0, "formation_energy_with_spin_orbit_eV_per_atom": -1.613, "band_gap_with_spin_orbit_eV": 0.0, "states_at_fermi_level_with_spin_orbit_per_eV_per_atom": 0.28, "dimensions_of_bonding": 3, "is_polar": false, "nearest_neighbours_Å": {"Os–O": 1.87, "Cu–O": 1.97, "Ra–O": 2.68}, "neighbours": {"Ra": "9 O (7 at 2.68 to 2.81 and 2 at 3.24 Å) [2 more O at 3.76 Å]", "Cu": "4 O (2 at 1.97 and 2 at 2.07 Å) [CuO₄ tetrahedron, angles 99 to 120°]", "Os": "6 O (2 at 1.87 and 4 at 1.90 Å) [OsO₆ octahedron]", "O1": "2 Os at 1.90 Å (151° apart) and 1 Ra at 2.80 Å", "O2": "1 Os at 1.87 Å, 1 Cu at 1.97 Å (Os–O–Cu 133°) and 2 Ra at 2.68 and 2.81 Å", "O3": "1 Os at 1.90 Å, 1 Cu at 2.07 Å (Os–O–Cu 144°) and 2 Ra at 2.72 and 3.24 Å"}, "shortest_distances_of_other_pairs_Å": {"Ra–Cu": 3.36, "Cu–Os": 3.52, "Ra–Os": 3.65, "Os–Os": 3.67}, "lowest_mixture_of_other_formulas": [{"formula": "Ra2Os3O10", "space_group": "C2/m", "share_of_atoms": 0.469, "formation_energy_eV_per_atom": -1.827, "structure_is_by_analogy": true}, {"formula": "Ra2OsO6", "space_group": "Fm-3m", "share_of_atoms": 0.281, "formation_energy_eV_per_atom": -2.136, "structure_is_by_analogy": true}, {"formula": "CuO", "space_group": "C2/c", "share_of_atoms": 0.25, "formation_energy_eV_per_atom": -0.813, "structure_is_from": "the Materials Project"}], "energy_above_that_mixture_meV_per_atom": 52}, "structure": {"cell": {"a": 6.739, "b": 9.639, "c": 7.338, "beta": 107.78}, "sites": [["Ra", "4e", 0, 0.3398, 0.25], ["Cu", "4e", 0, 0.6881, 0.25], ["Os", "4a", 0, 0, 0], ["O", "4e", 0, 0.0498, 0.25], ["O", "8f", 0.087, 0.1793, 0.5847], ["O", "8f", 0.22, 0.4376, 0.9351]], "relaxed_in": "r²SCAN+U (U = 3 eV on Cu)", "before_relaxation": {"source": "a guess, made by putting other elements into another crystal's structure, with its cell estimated from like compounds, by learned potentials and a fit to DFT's volumes", "space_group": "C2/c", "cell": {"a": 6.806, "b": 9.609, "c": 7.404, "beta": 110.04}, "sites": [["Ra", "4e", 0, 0.333, 0.25], ["Cu", "4e", 0, 0.6868, 0.25], ["Os", "4a", 0, 0, 0], ["O", "4e", 0, 0.0476, 0.25], ["O", "8f", 0.0875, 0.1859, 0.5859], ["O", "8f", 0.2154, 0.4377, 0.9247]]}}, "notes_on_the_results": {"notes": ["The states at the Fermi level are averaged over about 0.1 eV. Its bands overlap so little that this average may be what gives it most of them, so they and the Sommerfeld coefficient are only rough.", "Through its 9 O, Ra shares edges with 4 Ra, 3 Cu and 4 Os, and corners with 2 Cu and 2 Os. Through its 4 O, Cu shares edges with 3 Ra, and corners with 2 Ra and 4 Os. Through its 6 O, Os shares edges with 4 Ra, and corners with 2 Ra, 4 Cu and 2 Os (Os–O–Os 151°).", "The relaxed crystal is itself among the listed phases, one built by analogy with a form of BaCuOsO₅.", "Occupations of the d shells' natural orbitals, out of 1 for each spin, with U = 3 eV on Cu: Cu, majority 0.99, 0.98, 0.97 × 2, 0.92 and minority 0.99, 0.98, 0.97, 0.96, 0.93.", "It has no gap, as the valence and conduction bands overlap, by at least 0.13 eV.", "With spin–orbit coupling it has no gap, as the valence and conduction bands overlap by at least 0.13 eV. Without it there is none, as they overlap by at least 0.13 eV. The two overlaps come from different k-points, so a change in them needn't all be the coupling's.", "The crystal comes out as a metal with its U, which suits insulators: a U favours moments, and an order of charges or orbitals that would open a gap can be missed."]}, "run_times": {"relaxation_and_ground_state": ["The learned potential PET-MAD, first guess at the structure, which DFT may not use (16 atoms): 14 s on 4 vCPUs (Intel Xeon).", "r²SCAN+U single point, 5 runs (16 atoms): from 32 s (96 k-points, light settings) to 72 s (45 k-points, spin-polarised) on 4 vCPUs (Intel Xeon), summing to 3.6 min.", "r²SCAN+U single point, 10 runs: from 9 s (16 atoms, 100 k-points, spin-polarised, light settings) to 3.6 min (32 atoms, 216 k-points, spin-polarised) on 16 vCPUs, summing to 13 min.", "r²SCAN+U relaxation, 4 runs (spin-polarised): from 4.6 min (32 atoms, 90 k-points, 6 steps) to 13 min (32 atoms, 216 k-points, 5 steps) on 16 vCPUs, summing to 33 min.", "r²SCAN+U single point with band energies, 3 runs (32 atoms, 216 k-points, spin-polarised): from 3.5 min (bands at 19 k-points) to 12 min (bands at 169 k-points) on 16 vCPUs (Intel Xeon), summing to 20 min.", "r²SCAN+U single point with density of states (32 atoms, 40 k-points, 320-point k-mesh for the density of states, spin-polarised): 2.2 min on 16 vCPUs (Intel Xeon).", "r²SCAN+U+SOC single point with density of states (32 atoms, 40 k-points, 320-point k-mesh for the density of states): 30 min on 16 vCPUs (Intel Xeon).", "r²SCAN+U+SOC single point with band energies (32 atoms, 40 k-points, bands at 15 k-points): 13 min on 16 vCPUs (Intel Xeon).", "Together these used 30 vCPU-hours."]}}